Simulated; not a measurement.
{"formula": "Pd2PtZn", "space_group": "P4/mmm", "property": "orbital make-up of the electronic states", "method": {"name": "r²SCAN, with Löwdin's projections of the states", "program": "our DFT code", "known_error": "In our tests on 61 crystals, our DFT code and VASP agreed within 0.05 eV on a centre and 1 point on a share nine times in ten, but another choice of orbitals often changes a share by 10 to 60% of itself, and typically moves a centre by 0.1 eV, or by 0.3 for an early metal's d and 0.7 for a metal's p."}, "notes": ["Our DFT code projects the states on free atoms' orbitals, made orthogonal by Löwdin's method, and our own script averages over energy, so counts and shares are approximate.", "A shell's centre is the mean energy of the middle 80% of its filled states, over all its element's atoms, and its marks are the means around their 10% and 90% points. Its count includes its share of the bonds, so a formally empty shell has one too.", "In our tests against measurement (in arXiv:1505.05245 and arXiv:2007.11150), r²SCAN put the d states of Zn and Cd 1.6 to 3.2 eV too high.", "Energies are from the Fermi level, and states are counted down to −12 eV, or −17 for Zn 3d. A shell may have gaps between its marks, so its centre is a mean and needn't be a level. Weight in a distant band can pull a mark far out, and the centre too.", "Densities of states are of both spins, and are converged to about 5%, except beside narrow peaks and in dips. Those at the Fermi level are averaged over about 0.1 eV, so beside a steep edge they take in its tail.", "The rest of the states lies in shells that aren't named, such as most elements' outer s, or in no orbital, as between the atoms. Most metals' empty p shells aren't projected on, so their neighbours' counts and shares take in part of that weight.", "These states are calculated without spin–orbit coupling, which would split Pt 5d."], "values": {"filled_shells": {"Pd 4d": {"electrons_per_atom": 9.4, "centre_eV": -2.82, "lower_mark_eV": -5.0, "upper_mark_eV": -0.9}, "Pt 5d": {"electrons_per_atom": 9.1, "centre_eV": -2.95, "lower_mark_eV": -5.2, "upper_mark_eV": -0.8}, "Zn 3d": {"electrons_per_atom": 10.0, "centre_eV": -7.09, "lower_mark_eV": -7.3, "upper_mark_eV": -6.3}}, "states_at_the_fermi_level_per_eV_per_atom": 1.01, "mean_states_per_eV_per_atom_in_ranges_from_the_fermi_level": {"−1.5 to 0 eV": 1.19, "−0.3 to 0 eV": 0.94, "0 to 0.3 eV": 0.78, "0 to 1.5 eV": 0.34}, "shares_at_the_fermi_level_percent": {"Pd 4d": 56, "Pt 5d": 26, "the rest": 17}, "states_at_the_fermi_level_per_eV_per_atom_of_its_element": {"Pd 4d": 1.14, "Pt 5d": 1.07, "Zn 3d": 0.017}}, "structure": {"cell": {"a": 3.879, "c": 3.881}, "sites": [["Pd", "2e", 0, 0.5, 0.5], ["Pt", "1a", 0, 0, 0], ["Zn", "1c", 0.5, 0.5, 0]], "relaxed_in": "r²SCAN", "starting_structure": "a calculated one from the Alexandria database"}, "ground_state": {"method": "r²SCAN", "program": "our DFT code", "energy_above_hull_meV_per_atom": 44, "magnetic_order": "none"}, "notes_on_the_results": {"notes": ["Within 1.5 eV of the Fermi level the density of states, per eV and atom and averaged over about 0.1 eV, is highest (2.32) at the lower end of that range. Within 1.5 eV of the Fermi level it is lowest (0.13) at +1.45 eV."]}, "run_times": {"this_property": ["Our DFT code, r²SCAN single point with density of states (4 atoms, 9×9×9 k-mesh, 17×17×17 k-mesh for the density of states): 26 s on 4 vCPUs (Intel Xeon)."]}}